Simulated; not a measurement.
{"formula": "AgBiSCl2", "space_group": "Cmcm", "property": "point defect", "of": {"defect": "Sr on Ag's site"}, "method": {"name": "r²SCAN supercell at one k-point, searched from several starting structures in PBEsol, corrected for its size, and set against HSE06's band edges", "program": "VASP 6.6.1, with our DFT code for the band edges and the permittivity, and pydefect 0.10.1 for the correction"}, "notes": ["Charges from +1 to −1 were calculated, in a supercell of 50 atoms whose images lie 11.3 Å apart. There, at one mean-value k-point, away from Γ, VASP relaxed ten defect structures with PBEsol, and then, with r²SCAN, the best at each charge that the defect held. A relaxation stops, often at its first step in the second functional, once it is predicted to gain under 4 meV more in the first or 8 meV in the second, and that gain is counted. One that runs out of steps may have up to 50 meV left. The size correction (after Kumagai and Oba) uses a static permittivity taken as 14 to 166 by axis. In our DFT code's perturbation theory with r²SCAN a polar vibration is too near zero in frequency to fix the permittivity, and that vibration is taken as real and very soft.", "Only the nearest neighbours are listed, so longer bonds may be left out.", "The remaining notes are on the crystal's structure and ground state.", "r²SCAN puts Cu's and Ag's filled d levels too high, so such a compound's gap is typically 1 to 2 eV too narrow, and can close.", "With spin–orbit coupling a gap in r²SCAN is usually too narrow, so it needn't be nearer the real one than the gap without."], "values": {"host_band_gap_eV": 1.96, "stable_charges": [1, 0], "transition_levels": [{"charges": "+1/0", "above_valence_band_eV": 1.96, "below_conduction_band_eV": 0.0, "kind": "shallow donor"}], "formation_energy_with_fermi_level_at_valence_band_top_eV": {"+1": -0.02, "0": 1.94, "-1": 4.14}, "formation_energy_with_fermi_level_in_mid_gap_eV": 0.96, "growth_for_these_energies": {"favours_the_defect": "most", "chemical_potentials_from_elements_at_0_K_eV": {"Sr": -5.65, "Ag": 0.0}, "in_equilibrium_with": ["elemental Ag", "solid SrCl₂ from the Materials Project", "solid BiSCl from the Materials Project"]}}, "structure": {"cell": {"a": 4.022, "b": 13.846, "c": 8.741}, "sites": [["Ag", "4a", 0, 0, 0], ["Bi", "4c", 0, 0.2911, 0.25], ["S", "4c", 0, 0.9186, 0.25], ["Cl", "8f", 0, 0.3427, 0.5614]], "relaxed_in": "r²SCAN", "starting_structure": "a measured one from the Crystallography Open Database"}, "ground_state": {"method": "r²SCAN", "program": "our DFT code", "energy_above_hull_meV_per_atom": 0, "magnetic_order": "none"}, "notes_on_the_results": {"notes": ["Aligned by the mean electrostatic potential, HSE06's valence-band top lies 0.55 eV below r²SCAN's, and its conduction-band bottom 0.13 eV above r²SCAN's, whose gap is 1.28 eV with the supercell's settings. These values leave out spin–orbit coupling, which narrows the ground state's gap by 0.39 eV. Unless it is said below, a deep level stays put while those edges move, so its depth changes by that edge's shift.", "The level (+1/0) is shallow: no deeper state of its electron was found by a search that began in PBEsol, and a hydrogen-like model with a calculated band mass of 0.39 free-electron masses binds it by under 0.01 eV. No negative state was found to be stable in the gap (though the crossing (+1/−1) lies only 0.12 eV inside the conduction band).", "At a charge of +1, it has 2 S at 2.80 Å and 4 Cl at 2.90 Å, where Ag had 2 S at 2.46 Å and 4 Cl at 3.01 Å.", "At a charge of −1 it or the atoms near it can rearrange, but the best such structure that was found misses being stable by 0.24 eV where it comes nearest: it has 2 S at 2.82 Å and 4 Cl at 2.82 to 2.97 Å, where Ag had 2 S at 2.46 Å and 4 Cl at 3.01 Å, and lies 0.3 Å off the site.", "Cl₂ is taken as no richer than at 1000 K and 1 bar, and all else is at 0 K. With the Fermi level less than 0.02 eV above the valence-band top its energy is below zero, so it would form until it had pushed the Fermi level back. The supercell's shape and volume were held, and the strain around this Sr reaches its images, so the formation energies may be too high or too low."], "on_the_method": {"known_error": "Twenty donors' levels were 0.15 eV from measured ones on average, but the seven deeper than 0.1 eV were 0.4 off and the worst 1.4; formation energies were 0.5 eV off for Schottky and Frenkel pairs, nearly all in halides, and a like calculation of neutral oxygen vacancies was 0.8 eV off."}}, "run_times": {"this_property": ["Our DFT code, r²SCAN single point, 2 runs (10 atoms): 8 s (40 k-points) and 18 s (162 k-points) on 4 vCPUs (AMD EPYC).", "Our DFT code, HSE06 single point with band energies (10 atoms, 81 k-points, bands at 2 k-points): 68 s on 16 vCPUs (AMD EPYC).", "Our DFT code, r²SCAN single point with band energies (10 atoms, 96 k-points, bands at 4 k-points): 12 s on 4 vCPUs (Intel Xeon).", "Our DFT code, r²SCAN DFPT Γ-point phonons, permittivity and Born charges with their ground state (10 atoms, 120 k-points, further k-points of its own for the field's response): 61 s on 16 vCPUs (AMD EPYC).", "Our DFT code, r²SCAN DFPT Γ-point phonons with their ground state (10 atoms, 400 k-points): 73 s on 16 vCPUs (AMD EPYC).", "pydefect, finite-size charge corrections, 17 runs: 2 to 3 s each on 4 vCPUs, summing to 41 s.", "Its runs, timed or not, include those on the perfect crystal, and any on an element, but not those behind its hull of competing phases."]}}